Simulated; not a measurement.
{"formula": "In2SiO5", "space_group": "Pnnm", "property": "band gap", "method": {"name": "HSE06, without phonons or spin–orbit coupling, but for the values that name the coupling", "program": "dft", "known_error": "In our tests on 31 oxides and halides of Zn, Cd, Ga, In, Ge, Sn or Sb, HSE06's gap was nearly always narrower than the measured one, by 0.55 eV on average."}, "notes": ["Coordinates of k are in the reciprocal axes of the conventional cell."], "values": {"band_gap_eV": 3.84, "gap_type": "indirect", "valence_top_at": "zone-boundary point k = (0, 0.5, 0.5)", "conduction_bottom_at": "Γ", "least_direct_gap_eV": 3.97, "least_direct_gap_at": "Γ", "band_gap_with_spin_orbit_eV": 3.84}, "structure": {"cell": {"a": 8.48, "b": 8.612, "c": 6.267}, "sites": [["In", "4e", 0, 0, 0.2425], ["In", "4g", 0.1418, 0.3613, 0], ["Si", "4g", 0.2435, 0.7426, 0], ["O", "4g", 0.0963, 0.1316, 0], ["O", "4g", 0.1103, 0.6046, 0], ["O", "4g", 0.4111, 0.643, 0], ["O", "8h", 0.2243, 0.8506, 0.2143]], "relaxed_in": "r²SCAN", "starting_structure": "a calculated one from the Alexandria database"}, "ground_state": {"method": "r²SCAN", "program": "dft", "energy_above_hull_meV_per_atom": 71, "band_gap_eV": 2.83, "magnetic_order": "none"}, "notes_on_the_results": {"notes": ["Spin–orbit coupling doesn't change the gap in r²SCAN on this structure, and so is taken not to change HSE06's."]}, "run_times": {"this_property": ["HSE06 single point with band energies (32 atoms, 36 k-points, bands at 7 k-points): 24 s on 32 vCPUs (AMD EPYC).", "r²SCAN+SOC single point with band energies (32 atoms, 24 k-points, with a search for the band edges over many further k-points): 31 s on 16 vCPUs (AMD EPYC).", "Together these used 21 vCPU-minutes.", "Of these, the runs added for a study of the band edges with spin–orbit coupling (methods run: r²SCAN+SOC) used 8.3 vCPU-minutes.", "A calculation may also rest on runs that weren't added for it."]}}